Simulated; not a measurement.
{"formula": "Mg3In", "space_group": "R-3m", "property": "relaxed structure and formation energy", "method": {"name": "r²SCAN", "program": "dft", "known_error": "On alloys and other crystals with few anions or none in our tests, it missed measured formation enthalpies by 0.05 eV per atom and volumes by 1.5% on average. Its competing phases and elements may have used one too. Put on one zero, their energies agreed within 0.13 meV per atom in nine of ten, but about one magnetic run in fifty ended in another state."}, "notes": ["A learned potential took the relaxation's first steps, and DFT finished it. No distortion of lower symmetry was looked for, except any that an order of spins or orbitals brings, so the crystal may be unstable against one.", "The hull is built from a list of measured and predicted phases of these elements, in the same method. Most of those were relaxed by a learned potential and then loosely by DFT, which in a few left the potential's cell as it was.", "The states at the Fermi level are averaged over about 0.1 eV.", "A label such as Mg1 counts that element's sites, in the structure's order.", "The formation energy is relative to hcp Mg and tetragonal In."], "values": {"formation_energy_eV_per_atom": -0.113, "energy_above_hull_meV_per_atom": 0, "cohesive_energy_eV_per_atom": 2.0, "band_gap_eV": 0.0, "states_at_fermi_level_per_eV_per_atom": 0.4, "unenhanced_sommerfeld_coefficient_mJ_per_K2_per_mol_of_atoms": 0.94, "density_g_per_cm3": 3.51, "volume_Å3_per_atom": 22.19, "magnetic_order": "none", "dimensions_of_bonding": 3, "is_polar": false, "nearest_neighbours_Å": {"Mg–In": 3.13, "Mg–Mg": 3.14}, "neighbours": {"Mg1": "4 In (2 at 3.13 and 2 at 3.16 Å) and 8 Mg (2 at 3.14, 2 at 3.15 and 4 at 3.16 Å) [anticuboctahedron]", "Mg2": "8 Mg at 3.14 to 3.17 Å and 4 In at 3.16 Å [cuboctahedron]", "In1": "12 Mg (3 at 3.13 and 9 at 3.16 Å) [anticuboctahedron]", "In2": "12 Mg (3 at 3.13 and 9 at 3.16 Å) [cuboctahedron]"}, "lowest_mixture_of_other_formulas": [{"formula": "Mg5In2", "space_group": "Ibam", "share_of_atoms": 0.875, "formation_energy_eV_per_atom": -0.119, "structure_is_from": "the Materials Project"}, {"formula": "Mg", "share_of_atoms": 0.125}], "energy_above_that_mixture_meV_per_atom": -9}, "measured": ["Measured on InMg3 (AuCu3 type, Pm-3m): band gap 0 eV (a metal, no gap)."], "structure": {"cell": {"a": 6.329, "c": 30.712}, "sites": [["Mg", "18h", 0.1667, 0.8333, 0.2083], ["Mg", "18h", 0.1665, 0.8335, 0.625], ["In", "6c", 0, 0, 0.1255], ["In", "6c", 0, 0, 0.2908]], "relaxed_in": "r²SCAN", "before_relaxation": {"source": "a calculated one from the Materials Project", "space_group": "R-3m", "cell": {"a": 6.284, "c": 31.065}, "sites": [["Mg", "18h", 0.166, 0.834, 0.2083], ["Mg", "18h", 0.1666, 0.8334, 0.625], ["In", "6c", 0, 0, 0.1253], ["In", "6c", 0, 0, 0.2908]]}}, "notes_on_the_results": {"notes": ["Another structure of this formula, one from the Materials Project in space group Pm-3m, lies 2 meV per atom above the crystal, which counts as a tie, and has nearly the same volume.", "The relaxed crystal is itself among the listed phases, one from the Materials Project, and the Materials Project or the COD lists a sample in its space group.", "No lower state came from starting with parallel or opposed spins."]}, "run_times": {"relaxation_and_ground_state": ["r²SCAN single point, 3 runs (16 atoms): from 9 s (108 k-points, light settings) to 19 s (32 k-points, spin-polarised) on 4 vCPUs (AMD EPYC), summing to 39 s.", "r²SCAN single point, 8 runs: from 8 s (16 atoms, 256 k-points) to 15 s (16 atoms, 108 k-points, spin-polarised, light settings) on 16 vCPUs (AMD EPYC), summing to 88 s.", "r²SCAN relaxation, 2 runs (16 atoms, 5 steps): 9 s (108 k-points) and 16 s (256 k-points) on 16 vCPUs (AMD EPYC).", "r²SCAN single point with band energies (16 atoms, 196 k-points, bands at 88 k-points): 14 s on 16 vCPUs (AMD EPYC).", "Together these used 36 vCPU-minutes."]}}